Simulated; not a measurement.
{"formula": "CuInGeSe4", "space_group": "I-4", "property": "point defect", "of": {"defect": "Se vacancy"}, "method": {"name": "DD-RSH-CAM supercell at one k-point, with the atoms held where r²SCAN+rVV10 left them after a search in PBEsol, and corrected for its size", "program": "VASP 6.6.1, with our DFT code for the band gap and the permittivities, and pydefect 0.10.1 for the correction", "known_error": "Seven anion vacancies' levels were 0.2 eV from measured ones on average."}, "notes": ["Charges from +2 to −2 were calculated, in a supercell of 56 atoms whose images lie 11.5 Å apart. There, at one mean-value k-point, away from Γ, VASP relaxed 15 defect structures with PBEsol, and then, with r²SCAN+rVV10, the best at each charge that the defect held. A relaxation stops, often at its first step in the second functional, once it is predicted to gain under 4 meV more in the first or 8 meV in the second, and that gain is counted. One that runs out of steps may have up to 50 meV left. The size correction (after Kumagai and Oba) uses a static permittivity of 10.7 to 11.8 by axis.", "Only the nearest neighbours are listed, so longer bonds may be left out.", "The remaining notes are on the crystal's structure and ground state.", "r²SCAN+rVV10 puts Cu's and Ag's filled d levels too high, so such a compound's gap is typically 0.6 to 1.1 eV too narrow, and can close."], "caution": "Some of these results are doubtful; see the notes after them.", "values": {"host_band_gap_eV": 2.19, "stable_charges": [2, 0, -1, -2], "transition_levels": [{"charges": "+2/0", "above_valence_band_eV": 0.33, "below_conduction_band_eV": 1.86}, {"charges": "0/-1", "above_valence_band_eV": 1.87, "below_conduction_band_eV": 0.32}, {"charges": "-1/-2", "above_valence_band_eV": 1.95, "below_conduction_band_eV": 0.24}]}, "structure": {"cell": {"a": 5.744, "c": 10.655}, "sites": [["Cu", "2a", 0, 0, 0], ["In", "2b", 0, 0, 0.5], ["Ge", "2c", 0, 0.5, 0.25], ["Se", "8g", 0.2372, 0.232, 0.137]], "relaxed_in": "r²SCAN+rVV10", "starting_structure": "a calculated one from the Materials Project"}, "ground_state": {"method": "r²SCAN+rVV10", "program": "our DFT code", "energy_above_hull_meV_per_atom": 0, "magnetic_order": "none"}, "notes_on_the_results": {"notes": ["VASP then ran DD-RSH-CAM on five of the defect's structures and on the perfect cell, with the atoms held. Those are the states that were stable in r²SCAN or might become so, and the hybrid hasn't tested any other charge. The valence-band top is the perfect cell's highest level, moved by r²SCAN's step from its k-point to the true top, and the gap of 2.2 eV is DD-RSH-CAM's by our DFT code. DD-RSH-CAM's share of exact exchange falls from 100% at short range to 12% at long range, which is the inverse of the crystal's electronic permittivity, and is half way between at 0.4 Å. In our tests DD-RSH-CAM gives Cu₂O its measured gap, but makes those of CuCl, CuBr and CuI 0.5 to 0.8 eV too wide.", "As the Fermi level rises through the gap, the defect's charge goes from +2 to 0, then −1, then −2. (+2/0) lies 0.33 eV above the valence-band top and 1.86 eV below the conduction-band bottom. It takes more than one electron at once (negative U), and there the charge +1 lies 0.58 eV higher. (0/−1) lies 1.87 eV above the valence-band top and 0.32 eV below the conduction-band bottom. (−1/−2) lies 1.95 eV above the valence-band top and 0.24 eV below the conduction-band bottom.", "Counting from the valence-band top, the study from r²SCAN+rVV10's energies, in HSE06's gap of 1.7 eV, has (+2/0) at 0.11 eV; (0/−1) at 1.41 eV; (−1/−2) at 1.52 eV. That puts (+2/0) 1.63 eV, (0/−1) 0.33 eV and (−1/−2) 0.22 eV below HSE06's conduction-band bottom.", "At a charge of +2, one In atom nearby moves 1.3 Å away from the site, and then has 3 Se at 2.55 to 2.60 Å and 1 Cu at 3.08 Å. At a charge of 0, its nearest Ge (at first 2.38 Å away) moves about 0.3 Å inwards, its nearest Cu (at first 2.40 Å away) moves about 0.65 Å outwards, and its nearest In (at first 2.60 Å away) moves about 0.5 Å inwards. At a charge of −1, with one unpaired electron and 69% of the atoms' spin on one In, one Ge and two Se, its nearest Ge (at first 2.38 Å away) moves about 0.35 Å inwards, its nearest Cu (at first 2.40 Å away) moves about 0.5 Å outwards, and its nearest In (at first 2.60 Å away) moves about 0.65 Å inwards. At a charge of −2, one In atom nearby moves 1.3 Å towards the site, and then has 1 Cu at 2.73 Å, 3 Se at 2.79 to 3.23 Å and 1 Ge at 3.09 Å.", "That near the conduction-band bottom, and at so high a charge, (−1/−2) may not lie in the gap at all, given the error of the correction for the cell's size.", "The charge −1 is stable by only 0.04 eV, which is within this method's error, so it may not be stable at all.", "Another form of this crystal is 2 meV per atom lower, so this one may be unstable to a distortion that this supercell can't hold."]}, "run_times": {"this_property": ["Our DFT code, r²SCAN DFPT permittivity and Born charges with their ground state (7 atoms, 128 k-points, 9×9×9 k-mesh for the density and further k-points of its own for the field's response): 85 s on 16 vCPUs (AMD EPYC).", "Our DFT code, RPA@r²SCAN dielectric matrix at one q-point with its ground state (7 atoms, 4 k-points, 733 empty bands, 150 eV screening cutoff): 20 s on 16 vCPUs (Intel Xeon).", "Our DFT code, DD-RSH-CAM single point (7 atoms, 5×5×5 k-mesh): 65 s on 16 vCPUs (AMD EPYC).", "Our DFT code, DD-RSH-CAM's screened stand-in single point with band energies (7 atoms, 5×5×5 k-mesh, bands at 2 k-points): 99 s on 16 vCPUs (AMD EPYC).", "Our DFT code, r²SCAN single point, 2 runs (7 atoms): 8 s (4×4×4 k-mesh) and 12 s (245 k-points) on 4 vCPUs (AMD EPYC).", "Our DFT code, r²SCAN single point with band energies, 3 runs (7 atoms): from 7 s (4×4×4 k-mesh, bands at 3 k-points) to 14 s (4×4×4 k-mesh, bands at 62 k-points) on 4 vCPUs (AMD EPYC), summing to 28 s.", "Our DFT code, HSE06 single point with band energies (7 atoms, 5×5×5 k-mesh, bands at 2 k-points): 84 s on 16 vCPUs (AMD EPYC).", "Our DFT code, r²SCAN DFPT Γ-point phonons, permittivity and Born charges with their ground state (7 atoms, 128 k-points, 9×9×9 k-mesh for the density and further k-points of its own for the field's response): 6.8 min on 4 vCPUs (Intel Xeon 6975P-C).", "pydefect, finite-size charge corrections, 18 runs: 2 to 3 s each on 4 vCPUs, summing to 40 s.", "Its runs, timed or not, include those on the perfect crystal, and the semilocal search for the defect's structures."]}}